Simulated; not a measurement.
{"formula": "BiCdIrO6", "space_group": "P-31c", "property": "Mössbauer parameters", "of": {"nucleus": "193Ir"}, "method": {"name": "r²SCAN", "program": "dft", "known_error": "These runs use the DFT code's usual PAW data, as the ground state did."}, "notes": ["The hyperfine field rests on the calculated magnetic order, leaves out its orbital and dipolar parts, which can be as large, and isn't given as a value. It has hardly been tested at this nucleus, and may be several times off.", "Spin–orbit coupling is left out, which can move the gradients at and beside Bi and Ir. In our tests it moved some heavy elements' by next to nothing, and Bi's in Bi₂Se₃ by over half.", "The gradients are those of the magnetic state, whose order, uneven filling of the orbitals or slight distortion can give a site a gradient or an asymmetry that the structure's symmetry forbids.", "The gradient at Ir depends on how its open d shell is filled, which spin–orbit coupling, left out here, can change. In our tests on four salts of Fe with nearly degenerate d orbitals, the splittings were mostly 1.6 to 3 times too large.", "The remaining notes are on the crystal's structure and ground state.", "The ground state's two gaps alone don't show whether spin–orbit coupling has inverted the bands.", "With spin–orbit coupling a gap in r²SCAN is usually too narrow, unless the bands are inverted, so it needn't be nearer the real one than the gap without.", "The magnetic orders were compared without spin–orbit coupling, which is strong on Ir, and can change which is lowest.", "r²SCAN can choose the wrong magnetic order, or give one to a crystal that really has none."], "caution": "The crystal's structure or ground state is in some doubt; see the notes after the results.", "structure": {"cell": {"a": 5.466, "c": 9.178}, "sites": [["Bi", "2c", "1/3", "2/3", 0.25], ["Cd", "2b", 0, 0, 0], ["Ir", "2d", "2/3", "1/3", 0.25], ["O", "12i", 0.0348, 0.3752, 0.6341]], "relaxed_in": "r²SCAN", "starting_structure": "a calculated one from the Alexandria database"}, "values": {"sites": {"Ir": {"isomer_shift_mm_per_s": 0.62, "quadrupole_splitting_mm_per_s": 0.69, "Vzz_1e21_V_per_m2": 4.47, "asymmetry": 0, "Vzz_axis": "along c", "contact_hyperfine_field_T": null}}}, "ground_state": {"method": "r²SCAN", "program": "dft", "energy_above_hull_meV_per_atom": 36, "magnetic_order": "antiferromagnetic"}, "notes_on_the_results": {"notes": ["The parameters are for atoms at rest. Velocities are for the γ ray of 73 keV. The splitting has the sign of eQVzz, for the ground level's tabulated quadrupole moment Q of +751 mb (Stone, IAEA, INDC(NDS)-0833, 2021).", "At Ir the calculation gives a contact hyperfine field of size 57.8 T.", "By Löwdin's projections in the DFT code, Ir's d orbitals hold 6.62 electrons, and dxy + dx²−y² − (dxz + dyz)/2 − dz² is −0.05, with z along the axis of Vzz. These counts move charge from anions to cations, so they compare only between sites with like neighbours, and to about 0.03 electron. A positive imbalance makes Vzz more positive, but uneven p orbitals, which aren't counted, often outweigh it.", "The isomer shift is against Ir metal, from the density at the nucleus by a straight line that is fitted to the measured shifts of 7 sites. So few sites make the known error itself unsure, and five of them are complex ions, which we calculated in salts of our own choice.", "The remaining notes are on the crystal's structure and ground state.", "Without a U, the gap in r²SCAN of a compound with moments on an open d shell can be several times too narrow."]}, "run_times": {"this_property": ["r²SCAN single point with electric field gradients (18 atoms, 196 k-points, spin-polarised): 75 s on 4 vCPUs (Intel Xeon).", "r²SCAN single point (18 atoms, 196 k-points, spin-polarised): 38 s on 16 vCPUs (Intel Xeon).", "Together these used 15 vCPU-minutes."]}}